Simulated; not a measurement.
{"formula": "InNb2O6", "space_group": "C2/m", "property": "phonon spectrum", "method": {"name": "harmonic phonons by finite displacements in r²SCAN", "program": "Our DFT code for the forces and phonopy 4.13 for the interpolation, with our own scripts for the force constants and sums", "known_error": "In our tests of r²SCAN, 11 of 136 crystals with a measured structure had an imaginary mode, and in 7 crystals whose lowest mode was at 20i to 73i cm⁻¹, VASP's lay within 9 cm⁻¹ of it."}, "notes": ["The force constants are from frozen waves at 6 distinct wavevectors, on a superlattice that is at least 7 Å across.", "The electrons are smeared by 0.15 eV, which weakens any anomaly that comes from the Fermi surface.", "The zone's boundary is listed only where a wave doubles the cell.", "In a metal an imaginary mode can depend on the functional: in our test on a compound without moments, one of about 70i cm⁻¹ in r²SCAN was a real 75 in PBEsol.", "The k-points can move a metal's low modes far: in our tests a denser mesh raised one by half in one metal, and made a large imaginary one real in another.", "The dispersion's lines are in the reciprocal axes of the conventional cell, and run from Γ up to the wave that doubles the primitive cell. A point with * is interpolated, which is least sure for the lowest branches, and can make a real mode imaginary. On a superlattice under 10 Å across, a low mode with * can be off by half or more, as one was in our test of HfVGe.", "A negative frequency is an imaginary one.", "Wavevectors q are in the reciprocal axes of the conventional cell."], "caution": "Some of these results are doubtful; see the notes after them.", "structure": {"cell": {"a": 10.023, "b": 3.811, "c": 7.116, "beta": 116.42}, "sites": [["In", "2a", 0, 0, 0], ["Nb", "4i", 0.179, 0, 0.6278], ["O", "4i", 0.0182, 0, 0.6926], ["O", "4i", 0.2962, 0, 0.4269], ["O", "4i", 0.3436, 0, 0.8873]], "relaxed_in": "r²SCAN", "starting_structure": "a calculated one from the Alexandria database"}, "values": {"has_imaginary_modes": true, "most_imaginary_frequency_cm-1": -370, "most_imaginary_at": "q = (1/2, 1/2, 1/2)", "highest_frequency_cm-1": 795, "optical_frequencies_at_gamma_cm-1": [79, 109, 147, 163, 165, 197, 199, 202, 229, 242, 262, 264, 283, 285, 357, 433, 449, 478, 521, 618, 654, 661, 665, 705], "frequencies_at_zone_boundary_cm-1": {"q = (1/2, 1/2, 1/2)": [-370, 87, 95, 114, 128, 140, 155, 175, 178, 208, 218, 219, 266, 311, 321, 357, 367, 369, 387, 393, 436, 593, 624, 629, 681, 764, 782], "q = (1/2, 1/2, 0)": [-329, 78, 87, 102, 136, 157, 159, 177, 191, 195, 203, 225, 262, 304, 344, 346, 367, 381, 386, 391, 428, 618, 634, 634, 640, 757, 786], "q = (0, 0, 1/2)": [-79, 59, 63, 74, 88, 133, 141, 147, 174, 192, 201, 229, 238, 258, 260, 282, 287, 349, 417, 435, 479, 521, 626, 651, 661, 686, 686], "q = (1, 0, 1/2)": [54, 66, 90, 98, 110, 112, 134, 141, 187, 208, 235, 235, 253, 257, 258, 260, 299, 349, 422, 428, 446, 520, 538, 658, 663, 690, 715], "q = (1, 0, 0)": [54, 65, 85, 91, 105, 143, 144, 190, 195, 203, 229, 233, 238, 241, 260, 267, 285, 376, 405, 423, 466, 522, 592, 628, 663, 668, 729]}, "dispersion_cm-1": {"(ζ, 0, 0)": {"ζ = 0": [0, 0, 0, 79, 109, 147, 163, 165, 197, 199, 202, 229, 242, 262, 264, 283, 285, 357, 433, 449, 478, 521, 618, 654, 661, 665, 705], "ζ = 1/2*": [48, 50, 78, 80, 101, 143, 146, 176, 189, 193, 211, 235, 242, 255, 264, 267, 314, 362, 413, 439, 471, 521, 582, 655, 663, 670, 719], "ζ = 1": [54, 65, 85, 91, 105, 143, 144, 190, 195, 203, 229, 233, 238, 241, 260, 267, 285, 376, 405, 423, 466, 522, 592, 628, 663, 668, 729]}, "(0, ζ, 0)": {"ζ = 0": [0, 0, 0, 79, 109, 147, 163, 165, 197, 199, 202, 229, 242, 262, 264, 283, 285, 357, 433, 449, 478, 521, 618, 654, 661, 665, 705], "ζ = 1/2*": [-325, 86, 100, 101, 134, 140, 165, 175, 177, 197, 210, 231, 268, 306, 319, 356, 374, 374, 389, 396, 426, 608, 622, 639, 653, 771, 775], "ζ = 1": [54, 65, 85, 91, 105, 143, 144, 190, 195, 203, 229, 233, 238, 241, 260, 267, 285, 376, 405, 423, 466, 522, 592, 628, 663, 668, 729]}, "(0, 0, ζ)": {"ζ = 0": [0, 0, 0, 79, 109, 147, 163, 165, 197, 199, 202, 229, 242, 262, 264, 283, 285, 357, 433, 449, 478, 521, 618, 654, 661, 665, 705], "ζ = 1/4*": [25, 34, 46, 75, 101, 146, 147, 162, 183, 193, 200, 229, 240, 259, 262, 274, 291, 353, 425, 440, 478, 521, 620, 656, 662, 671, 700], "ζ = 1/2": [-79, 59, 63, 74, 88, 133, 141, 147, 174, 192, 201, 229, 238, 258, 260, 282, 287, 349, 417, 435, 479, 521, 626, 651, 661, 686, 686]}}, "density_of_states": {"bin_width_cm-1": 40, "percent_of_modes": [1, 5, 9, 8, 9, 11, 6, 7, 5, 7, 6, 2, 0, 1, 2, 6, 5, 2, 3, 2], "percent_imaginary": 3.1}, "mean_frequency_cm-1": null, "zero_point_energy_meV_per_atom": null, "vibrational_entropy_J_per_K_mol_atoms": null, "isochoric_heat_capacity_J_per_K_mol_atoms": null}, "ground_state": {"method": "r²SCAN", "program": "our DFT code", "energy_above_hull_meV_per_atom": 109, "magnetic_order": "none"}, "notes_on_the_results": {"notes": ["The imaginary modes weren't calculated again with more k-points, although too few can make one where the bands are steep.", "There are imaginary modes at 3 of the 6 wavevectors that were calculated. The lowest calculated mode is 370i cm⁻¹ at q = (1/2, 1/2, 1/2). It has 98% of its kinetic energy on O. O moves furthest. So the crystal, as calculated, would distort at 0 K.", "The sums over the modes don't count as values, since they need every mode to be real. With every imaginary mode, which is 3.1% of all, taken as a real one of the same size, the sums over the zone give a mean frequency of 329 cm⁻¹, a zero-point energy of 61.2 meV per atom, and at 298 K an entropy of 22.0 and a heat capacity of 19.7 J/(K·mol of atoms). The lowest gap in the spectrum runs from 479 to 520 cm⁻¹.", "It's calculated as a metal, without LO–TO splitting, so if the real crystal has a gap, the top of each band of modes may be too low."]}, "run_times": {"this_property": ["Our DFT code, r²SCAN single point, 81 runs: from 11 s (9 atoms, 576 k-points) to 48 s (18 atoms, 288 k-points) on 16 vCPUs, summing to 43 min.", "phonopy, phonon spectrum and thermal properties from given force constants (9 atoms): 3 s on 4 vCPUs (AMD EPYC).", "phonopy, phonon density of states from given force constants (9 atoms): 2 s on 4 vCPUs (AMD EPYC).", "phonopy, phonon dispersion from given force constants (9 atoms): 2 s on 4 vCPUs (AMD EPYC).", "Together these used 11 vCPU-hours."]}}